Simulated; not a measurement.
{"fragment": "PH", "formula": "PH", "face": "Mo₃Si(110)", "about": "Part of a network of reactions for the thermal atomic layer deposition of Mo3Si on itself. The slab was cut from the crystal at rev-vdW-DF2's lattice (a = 4.891 Å), and is 6.7 Å thick, with its lowest 44% of atoms held and Si outermost. In rev-vdW-DF2 it had the lowest surface energy of 15 endings of 5 low-index faces that aren't polar, each in its smallest cell, at chemical potentials midway between those of the film's equilibria with its two neighbouring solids. In rev-vdW-DF2's tests of this slab with Cl, CO and an adatom, a finer k-mesh than the energies' moved an energy of adsorption by up to 0.008 eV (0.5%), a wider cell (where the site was the same) by 0.005 eV (0.3%), and more held layers by 0.05 eV (3.1%), where the percentages are of those energies' mean size.", "method": "Plane-wave PAW DFT. rev-vdW-DF2 made the structures and vibrations, from starts that learned potentials proposed, and r²SCAN+rVV10, optB88-vdW and RPBE are single points on those structures. optB88-vdW is close kin to rev-vdW-DF2, so their agreement shows little, and RPBE has no dispersion, so it binds large fragments too weakly. A star marks what is adsorbed. Each fragment is alone in its cell on a clean face, where a film that grows is crowded and rough. Energies are electronic, with no zero-point energy unless they say so. The slab is Mo48Si24, with its lowest 32 atoms held, in a cell of 1.35 nm² by 22.5 Å, with a dipole correction. Its k-mesh is 2×2 shifted for structures and 3×3 shifted for energies, which are extrapolated from a Gaussian smearing of 0.2 eV. Each energy had a search for lower electronic states. rev-vdW-DF2's also tested for a magnet, and the other methods have spin only where it found one. Free molecules and solids were relaxed in rev-vdW-DF2 too, in cells and meshes of their own, and each method has one cutoff for them and the slab. Atoms count as bonded within 1.22 times the sum of their covalent radii plus 0.1 Å, and hollows of different stacking aren't told apart. Wavenumbers are with the slab held still, so by the reduced mass the stretch of a bond to one of its atoms is too low, by up to about half where that atom is much the lighter.", "search": "The learned potential PET-MAD relaxed 32 starts, which were made by docking it at random sites. It then tried 16 changes to the lowest. Another learned potential relaxed 48 more starts. DFT relaxed 3 of the proposed structures.", "known_errors": ["Against 9 binding energies of H, O and small molecules on Ru, Rh and Ir, derived from measurements, the mean absolute error was 0.33 eV (29% of the mean size) in rev-vdW-DF2, 0.49 (43%) in r²SCAN+rVV10, 0.33 (29%) in optB88-vdW and 0.29 (25%) in RPBE. In rev-vdW-DF2, all of them were too strong. RPBE's error is mostly that of NH₃ and two alkanes, which it binds too weakly or not at all. In rev-vdW-DF2, 7 differences between them of over 0.2 eV (0.61 on average) were 25% off, and 100% had the right sign. So rev-vdW-DF2 missed our pass mark (0.2 eV and 25%, with differences under 50% off and 85% right in sign). Trends between faces are barely tested. No measured case had a halogen, a precursor or a large ligand, or was on Mo or a compound.", "A random 75 early fragments were searched again, about three times as hard and from another seed. In rev-vdW-DF2 that found a state over 0.1 eV lower (3% of a mean formation energy) in 6 of them, by at most 0.8 eV. The larger ones among them had had about 50 to 65 starts on PET-MAD, where later ones have 112."], "formation_energy_eV": {"reaction": "PH3(g) → PH* + H2(g)", "rev-vdW-DF2": -1.35, "r²SCAN+rVV10": -1.33, "optB88-vdW": -1.27, "RPBE": -0.9, "range": "0.45 eV, 37% of their mean size (0.08 eV without RPBE)", "signs": "agree"}, "in_rev-vdW-DF2": {"bonded": "P to 2 Mo and 1 Si; H to 1 Mo", "bonds_to_the_slab_Å": {"P1–Si(s)": [2.22], "P1–Mo(s)": [2.5, 2.74], "H2–Mo(s)": [1.94]}, "own_bonds_Å": {"P1–H2": 1.58}, "bader_charge_e": -0.77, "bader_charges_e": {"P1": -0.45, "H2": -0.32}, "work_function_eV": {"clean": 4.7, "with_it": 4.76}, "d_band_centre_of_the_bonded_atoms_when_clean_eV": -0.28, "largest_move_of_a_slab_atom_Å": 0.19, "wavenumbers_cm-1": "177 212 334 620 1055 1401", "poses_and_their_eV_above_it_on_the_structures_mesh": [["P to 2 Mo and 1 Si; H to 1 Mo", 0.0], ["P to 2 Mo and 1 Si; H to 1 Mo", 0.21], ["P to 2 Mo and 1 Si", 0.32]], "structure_Å": "P1 0.00 0.00 1.52; H2 -1.02 1.20 1.40; Mo(s) -0.26 -1.45 -0.50; Mo(s) -1.07 1.48 -0.52; Si(s) 1.46 0.74 0.02"}, "run_times": ["a search for a fragment's poses with the learned potential PET-MAD (74 atoms): 65 s on 16 vCPUs (AMD EPYC).", "relaxations with a learned potential, and not DFT (74 atoms): 6 s on one shared H100.", "rev-vdW-DF2 relaxation of a slab, 4 runs (72 to 74 atoms): 31 to 110 s each on 16 vCPUs (AMD EPYC, Intel Xeon).", "rev-vdW-DF2 single point on a slab, with a search for lower electronic states, 3 runs (72 to 74 atoms): 19 to 354 s each on 16 vCPUs (AMD EPYC).", "r²SCAN+rVV10 single point on a slab, with a search for lower electronic states, 2 runs (72 to 74 atoms): 95 to 118 s each on 16 vCPUs (AMD EPYC).", "optB88-vdW single point on a slab, with a search for lower electronic states, 2 runs (72 to 74 atoms): 30 to 38 s each on 16 vCPUs (AMD EPYC).", "RPBE single point on a slab, with a search for lower electronic states, 2 runs (72 to 74 atoms): 30 to 39 s each on 16 vCPUs (AMD EPYC).", "rev-vdW-DF2 force constants of an adsorbate by finite differences in the DFT code (74 atoms): 131 s on 16 vCPUs (AMD EPYC)."]}